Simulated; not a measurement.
{"formula": "TaWO5", "space_group": "C2/c", "property": "surface energy and band edges", "of": {"face": "(1 1 -1)", "termination": "half a plane of W, with O at 0.38 Å beneath it as cut"}, "method": {"name": "r²SCAN+U (U = 3 eV on W) on a slab", "program": "dft", "known_error": "Magnets with a gap are untested, and on ten faces of other crystals ionisation energies were on average 0.8 eV too low in r²SCAN and 0.4 eV off in HSE06, and up to 1.7 and 1.1 too low. No slab in those tests had a U."}, "notes": ["Those differ slightly, which adds to the error of any difference between the runs, and can by itself fail a check.", "The slab was started in the crystal's magnetic order, and no other was tried at the face.", "The band edges are the crystal's own, and leave out the face's states in the gap.", "The moments are sizes, for each element's outermost atoms, however deep those lie. Each is within a sphere whose radius is about 0.4 of its atom's shortest bond, so a change in that bond at the face changes the value by that alone.", "The cut leaves half of one plane on each side, and a face that ends in a whole plane can have very different values.", "The cut breaks 10.5 Ta–O (2.05 to 2.37 Å) and 7.9 W–O (1.87 to 2.02 Å) bonds per nm², for the two new faces together.", "The slab is bare and stoichiometric. A learned potential (PET-OMat) chose its cut and starting positions, from which r²SCAN+U relaxed it, with its middle held. A reconstruction may have been missed.", "The values leave out spin–orbit coupling.", "The remaining notes are on the crystal's structure and ground state.", "The gap in r²SCAN+U may be too narrow, but a U on Mo or W can also open a gap in a crystal that is really a metal.", "The magnetic orders were compared without spin–orbit coupling, which is strong on W, and can change which is lowest.", "r²SCAN+U can choose the wrong magnetic order, or give one to a crystal that really has none.", "A U can give moments to a compound with one d electron that really has none, as it does the metal SrVO₃, and VO₂, whose ions really pair."], "caution": "Some of these results are doubtful; see the notes after them.", "values": {"surface_energy_J_per_m2": 0.92, "ionisation_energy_eV": 6.34, "electron_affinity_eV": 4.62, "gap_at_face_eV": 1.15, "filled_surface_states_above_valence_top_eV": 0.57, "tensile_surface_stress_averaged_over_directions_N_per_m": -0.4, "outer_atoms_move_out_from_slab_middle_A": {"W": -0.23}, "moment_within_spheres_of_topmost_atoms_μB": {"W": 0.71}, "their_moment_within_spheres_in_the_crystal_μB": {"W": 0.41}}, "structure": {"cell": {"a": 8.41, "b": 6.267, "c": 7.117, "beta": 114.77}, "sites": [["Ta", "4e", 0, 0.4714, 0.25], ["W", "4a", 0, 0, 0], ["O", "4e", 0, 0.1437, 0.25], ["O", "8f", 0.0148, 0.3159, 0.9545], ["O", "8f", 0.244, 0.0287, 0.6309]], "relaxed_in": "r²SCAN+U (U = 3 eV on W)", "starting_structure": "a calculated one from the Alexandria database", "slab": {"atoms": 140, "thickness_A": 22.5, "surface_cell": {"a": 8.44, "b": 9.48, "gamma": 71.4}}}, "ground_state": {"method": "r²SCAN+U", "program": "dft", "energy_above_hull_meV_per_atom": 29, "magnetic_order": "antiferromagnetic"}, "notes_on_the_results": {"notes": ["Relaxing forms new W–O bonds of 2.00 Å in place of severed ones.", "It moves O atoms by up to 2.5 Å, so the values are of a face that has rearranged, and may no longer end as it was cut.", "The surface energy isn't converged with thickness, or else the two slabs' spins or orbitals are in different states: a thinner slab gives 1.0 J/m².", "A calculation of the band edges in HSE06 failed, since the slab's spins changed in one of its runs.", "The surface stress isn't converged with thickness: a thinner slab gives 0.5 N/m.", "In the slab's middle, the orbitals that have a U started from the crystal's own filling. Near its faces they went on from a thinner slab's, which had started from that too. The free atoms were slightly shaken. Some or all of the outer W ions ended in another filling than the crystal's. The outer ions' other fillings weren't searched, and one may lie lower."]}, "run_times": {"this_property": ["The learned potential PET-OMat, first guess at the structure, which DFT may not use (28 atoms): 13 s on 4 vCPUs (AMD EPYC).", "The learned potential PET-OMat, screening and relaxations of candidate slabs, 4 runs: from 2.3 min (at most 96 atoms, 1 face) to 16 min (at most 200 atoms, 6 faces) on 16 vCPUs, summing to 34 min.", "r²SCAN+U relaxation in a fixed cell, 10 runs (spin-polarised): from 48 s (28 atoms, 32 k-points, 7 steps) to 7.6 min (84 atoms, 12 k-points, cell with vacuum, 11 steps) on 16 vCPUs (AMD EPYC), summing to 34 min.", "r²SCAN+U relaxation in a fixed cell, 2 runs (spin-polarised, cell with vacuum): 9.0 min (112 atoms, 16 k-points, 8 steps) and 31 min (168 atoms, 9 k-points, 16 steps) on 32 vCPUs (AMD EPYC).", "r²SCAN+U single point, 17 runs (spin-polarised): from 16 s (28 atoms, 48 k-points) to 6.3 min (168 atoms, 9 k-points, cell with vacuum) on 16 vCPUs (AMD EPYC), summing to 35 min.", "r²SCAN+U single point, 3 runs (spin-polarised, cell with vacuum): from 10 min (112 atoms, 36 k-points) to 63 min (140 atoms, 42 k-points) on 32 vCPUs, summing to 88 min.", "r²SCAN+U single point with band energies, 3 runs (spin-polarised, cell with vacuum): from 4.8 min (84 atoms, 20 k-points, bands at 20 k-points) to 14 min (168 atoms, 9 k-points, bands at 14 k-points) on 16 vCPUs (AMD EPYC), summing to 29 min.", "r²SCAN+U single point with band energies (28 atoms, 24 k-points, bands at 1 k-point, spin-polarised): 28 s on 4 vCPUs (AMD EPYC).", "HSE06 single point with band energies (28 atoms, 24 k-points, bands at 5 k-points, spin-polarised): 1.8 min on 16 vCPUs (AMD EPYC).", "PBEsol+U single point, 2 runs (28 atoms, 8 k-points, spin-polarised): 14 s each on 4 vCPUs (AMD EPYC).", "PBEsol+U search for the lowest filling of the orbitals (28 atoms, 8 k-points, spin-polarised, light settings): 77 s on 4 vCPUs (AMD EPYC).", "HSE06 single point with band energies (28 atoms, 24 k-points, bands at 5 k-points, spin-polarised): 5.4 min on 16 vCPUs (AMD EPYC).", "HSE06 single point, 2 runs (4 k-points, spin-polarised, cell with vacuum): 88 min (84 atoms) and 2.7 h (112 atoms) on 32 vCPUs.", "HSE06 single point (56 atoms, 6 k-points, spin-polarised, cell with vacuum): 44 min on 16 vCPUs (AMD EPYC).", "r²SCAN+U relaxation in a fixed cell (112 atoms, 4 k-points, spin-polarised, cell with vacuum, 17 steps): 1.8 h on 16 vCPUs (AMD EPYC).", "r²SCAN+U single point, 2 runs (84 atoms, 12 k-points, spin-polarised, cell with vacuum): 16 to 21 min each on 16 vCPUs (AMD EPYC).", "r²SCAN+U single point (140 atoms, 9 k-points, spin-polarised, cell with vacuum): 30 min on 32 vCPUs (AMD EPYC).", "Together these used 304 vCPU-hours.", "These runs were for 6 cuts of its faces together."]}}